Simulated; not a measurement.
{"material": "amorphous Sc₁O₁.₂₉N₀.₁₄ on InAlAs₂", "family": "amorphous insulators on silicon, germanium and other cubic channels", "design": {"channel": "InAlAs2", "host": "Sc", "guest": null, "share": 0.3, "nitrogen": 0.1}, "what": "one periodic stack of amorphous Sc₁O₁.₂₉N₀.₁₄ and InAlAs₂(001), with two interfaces", "formula": "Al24In24Sc62As40N10O90", "method": "A stack is periodic, with two abrupt interfaces on InAlAs₂(001), and has no native oxide, interlayer, hydrogen or fixed charge. Both of the channel's faces end in Al and In. The insulator has just enough extra anions to take the electrons of the faces' cut bonds. The channel is an unstrained, ordered cell of eight atoms, and not a random alloy. The insulator was melted and quenched between the faces by the learned potential PET-MAD, with every mass set to 25 u, under restraints that keep the channel whole, its back bonds free of anions, the anions apart and the film unpolarised. Then r²SCAN relaxed it for up to about eight steps at one k-point, with the channel's inner planes held, and lined up the two sides by the potentials at their atoms. The insulator's edges are medians over 6 cells of the glass alone, which PET-MAD quenched and r²SCAN relaxed. They are from PBE0 with 1/ε∞ of exact exchange, in one snapshot of PET-MAD's zero-point and 300 K vibrations. The channel's edges are HSE06's at r²SCAN's lattice, with the valence edge raised as spin–orbit coupling raises r²SCAN's. The code is our DFT code, but for the channel's lattice and spin–orbit shift and the glass's ε∞, which are VASP's.", "check_against_measurements": {"summary": "This method failed its check, against internal photoemission from one group on 12 channels and photoemission from seven groups on silicon. Between channels, a change in the insulator's conduction edge over the channel's valence edge was 0.68 eV off (root mean square), where 0.5 was allowed and predicting no change gives 0.70. A change of insulator was 0.69 eV off for electrons, against 0.64, and 0.87 for holes, against 0.92. Without silica, both were about twice as far off as predicting no change. Against internal photoemission, the conduction edges of insulators other than silica lay 0.5 eV too low on silicon, on average, and 0.5 eV too high on germanium. Barriers for holes were 0.7 eV too high on average, and Al₂O₃'s and HfO₂'s on silicon 0.9 to 2.3 eV too high. Nine of the alloy channels weren't compared, SiGe among them. The channel's gap, which the barrier for electrons subtracts, is unchecked, as are the density, the permittivity and the bonds.", "properties": {}}, "caveats": ["The potential feels no long-range field, and it sets where the ions near the interface end up, and so the interface's dipole. Melting eight pairs again in r²SCAN moved their mean barriers by up to 0.7 eV, and the standard errors leave that out.", "A stack has a gap if r²SCAN gives it over 0.3 eV at its one k-point. The others are averaged in, and the mean is unsound if they are the majority.", "By our own rule, a cell is partly crystallised if its cations' strongest Bragg peak is over half a perfect crystal's. Glassy ones have 0.15 to 0.4 of it, and some lie between.", "The hybrid's gaps of these glasses can miss those of real films by about 2 eV either way. Silica's is 9.9 eV against a measured 8.9 (Afanas'ev and Stesmans, 2000)."], "this_stack": {"electron_barrier_ev": 2.267, "hole_barrier_ev": 1.427, "r2scan_gap_at_one_k_point_ev": 1.8}, "mean_of_all_stacks": {"electron_barrier_ev": 1.767, "hole_barrier_ev": 1.927, "percent_with_a_gap": 100.0}, "partly_crystallised": false, "strongest_bragg_peak_of_the_cations": 0.289, "mean_atom_of_the_channel_faces": {"bonds_to_insulator_anions": 1.938, "bonds_to_insulator_cations": 0.312, "bonds_along_the_face": 0.0, "share_with_under_four_bonds": 0.062}, "largest_force_left_ev_angstrom": 0.097, "quench_ps": 13.8, "structure_from_learned_potential": {"lattice_angstrom": [[11.771, 0.0, 0.0], [0.0, 11.771, 0.0], [0.0, 0.0, 32.448]], "sites_fractional": [["Al", 0.9985, 0.9982, 0.4585], ["In", 0.2759, 0.2893, 0.4372], ["Al", 0.9987, 0.5074, 0.4539], ["In", 0.3044, 0.7902, 0.459], ["Al", 0.5119, 0.0084, 0.4592], ["In", 0.7294, 0.2216, 0.4502], ["Al", 0.5046, 0.4608, 0.4606], ["In", 0.7681, 0.7721, 0.4545], ["As", 0.1024, 0.3808, 0.4043], ["As", 0.3938, 0.124, 0.4088], ["As", 0.1309, 0.8785, 0.4151], ["As", 0.4085, 0.6297, 0.4145], ["As", 0.6172, 0.3683, 0.4066], ["As", 0.8945, 0.1269, 0.409], ["As", 0.6148, 0.8792, 0.4103], ["As", 0.8907, 0.6355, 0.4085], ["Al", 0.9976, 0.2486, 0.3609], ["In", 0.2506, 0.0013, 0.3636], ["Al", 0.0097, 0.7579, 0.3643], ["In", 0.2596, 0.5151, 0.3651], ["Al", 0.502, 0.2495, 0.3609], ["In", 0.7535, 0.0017, 0.3639], ["Al", 0.504, 0.7521, 0.3638], ["In", 0.754, 0.5047, 0.3636], ["As", 0.1142, 0.125, 0.3174], ["As", 0.3858, 0.375, 0.3174], ["As", 0.1142, 0.625, 0.3174], ["As", 0.3858, 0.875, 0.3174], ["As", 0.6142, 0.125, 0.3174], ["As", 0.8858, 0.375, 0.3174], ["As", 0.6142, 0.625, 0.3174], ["As", 0.8858, 0.875, 0.3174], ["Al", 0.0, 0.0, 0.2721], ["In", 0.25, 0.25, 0.2721], ["Al", 0.0, 0.5, 0.2721], ["In", 0.25, 0.75, 0.2721], ["Al", 0.5, 0.0, 0.2721], ["In", 0.75, 0.25, 0.2721], ["Al", 0.5, 0.5, 0.2721], ["In", 0.75, 0.75, 0.2721], ["As", 0.1142, 0.375, 0.2267], ["As", 0.3858, 0.125, 0.2267], ["As", 0.1142, 0.875, 0.2267], ["As", 0.3858, 0.625, 0.2267], ["As", 0.6142, 0.375, 0.2267], ["As", 0.8858, 0.125, 0.2267], ["As", 0.6142, 0.875, 0.2267], ["As", 0.8858, 0.625, 0.2267], ["Al", 0.0, 0.25, 0.1814], ["In", 0.25, 0.0, 0.1814], ["Al", 0.0, 0.75, 0.1814], ["In", 0.25, 0.5, 0.1814], ["Al", 0.5, 0.25, 0.1814], ["In", 0.75, 0.0, 0.1814], ["Al", 0.5, 0.75, 0.1814], ["In", 0.75, 0.5, 0.1814], ["As", 0.1142, 0.125, 0.136], ["As", 0.3858, 0.375, 0.136], ["As", 0.1142, 0.625, 0.136], ["As", 0.3858, 0.875, 0.136], ["As", 0.6142, 0.125, 0.136], ["As", 0.8858, 0.375, 0.136], ["As", 0.6142, 0.625, 0.136], ["As", 0.8858, 0.875, 0.136], ["Al", 0.9918, 0.0045, 0.09], ["In", 0.2494, 0.2504, 0.0893], ["Al", 0.9996, 0.4978, 0.0892], ["In", 0.2469, 0.7504, 0.0889], ["Al", 0.4975, 0.0038, 0.0901], ["In", 0.7491, 0.2504, 0.087], ["Al", 0.4903, 0.5077, 0.0904], ["In", 0.7508, 0.7525, 0.0902], ["As", 0.0952, 0.3573, 0.0416], ["As", 0.3932, 0.1322, 0.0415], ["As", 0.1037, 0.8795, 0.0466], ["As", 0.3658, 0.6135, 0.0406], ["As", 0.6092, 0.3898, 0.0456], ["As", 0.8797, 0.1166, 0.0366], ["As", 0.6112, 0.8786, 0.0455], ["As", 0.8979, 0.633, 0.0433], ["Al", 0.0001, 0.2268, 0.9852], ["In", 0.2177, 0.0331, 0.0071], ["Al", 0.0045, 0.7602, 0.9922], ["In", 0.2552, 0.4363, 0.9961], ["Al", 0.4933, 0.2794, 0.9946], ["In", 0.7638, 0.9614, 0.9932], ["Al", 0.4925, 0.753, 0.0025], ["In", 0.7216, 0.5534, 0.007], ["O", 0.5307, 0.3396, 0.7931], ["O", 0.1202, 0.0335, 0.7453], ["O", 0.3644, 0.4134, 0.4686], ["Sc", 0.6388, 0.1545, 0.5413], ["O", 0.6052, 0.1101, 0.4804], ["O", 0.2124, 0.9299, 0.9549], ["O", 0.1839, 0.5404, 0.5619], ["Sc", 0.1854, 0.7219, 0.5674], ["O", 0.8578, 0.1726, 0.8338], ["Sc", 0.5047, 0.2553, 0.9065], ["O", 0.591, 0.2989, 0.5741], ["O", 0.0105, 0.2182, 0.7693], ["O", 0.0963, 0.3752, 0.7199], ["Sc", 0.3056, 0.5003, 0.6055], ["Sc", 0.2685, 0.7437, 0.9428], ["Sc", 0.4627, 0.8678, 0.6937], ["O", 0.7137, 0.9468, 0.9323], ["O", 0.9594, 0.1084, 0.9026], ["Sc", 0.0284, 0.9419, 0.686], ["O", 0.8066, 0.7295, 0.7199], ["O", 0.9563, 0.4689, 0.8726], ["Sc", 0.1857, 0.4137, 0.8393], ["Sc", 0.3966, 0.2469, 0.8152], ["Sc", 0.9846, 0.5894, 0.8201], ["Sc", 0.4495, 0.7092, 0.6241], ["Sc", 0.6825, 0.7406, 0.5718], ["O", 0.0755, 0.4614, 0.7955], ["Sc", 0.9402, 0.2718, 0.8819], ["Sc", 0.311, 0.9516, 0.8386], ["O", 0.6266, 0.9531, 0.6843], ["O", 0.284, 0.7003, 0.514], ["Sc", 0.3042, 0.6781, 0.8349], ["O", 0.913, 0.3006, 0.9505], ["O", 0.534, 0.4385, 0.9072], ["Sc", 0.8431, 0.0166, 0.6147], ["O", 0.6079, 0.2555, 0.9601], ["O", 0.3783, 0.4912, 0.7307], ["Sc", 0.9394, 0.3832, 0.762], ["Sc", 0.5933, 0.0958, 0.7195], ["Sc", 0.5784, 0.0033, 0.622], ["O", 0.2495, 0.3086, 0.7909], ["O", 0.1475, 0.5939, 0.7045], ["Sc", 0.9663, 0.6637, 0.7116], ["Sc", 0.8015, 0.5207, 0.6198], ["O", 0.2598, 0.071, 0.8934], ["Sc", 0.5666, 0.5983, 0.9247], ["Sc", 0.2899, 0.0403, 0.7362], ["O", 0.5264, 0.0308, 0.5609], ["Sc", 0.7632, 0.4439, 0.5253], ["Sc", 0.4152, 0.9011, 0.5511], ["O", 0.06, 0.8087, 0.7235], ["Sc", 0.7996, 0.5513, 0.8815], ["N", 0.1104, 0.2637, 0.8624], ["Sc", 0.6685, 0.3522, 0.7428], ["O", 0.0525, 0.3149, 0.5487], ["Sc", 0.0231, 0.4995, 0.5433], ["O", 0.0994, 0.8222, 0.6412], ["O", 0.0923, 0.0034, 0.8356], ["N", 0.1383, 0.6232, 0.8629], ["Sc", 0.2173, 0.4722, 0.7502], ["O", 0.2608, 0.8267, 0.8889], ["O", 0.7874, 0.0686, 0.5503], ["Sc", 0.227, 0.2403, 0.9088], ["Sc", 0.5782, 0.77, 0.8413], ["N", 0.3741, 0.3317, 0.9631], ["Sc", 0.6038, 0.0153, 0.8884], ["O", 0.2037, 0.1105, 0.6016], ["Sc", 0.9176, 0.0191, 0.8512], ["O", 0.0049, 0.3052, 0.6512], ["Sc", 0.8314, 0.8199, 0.9116], ["Sc", 0.4715, 0.5032, 0.7836], ["Sc", 0.9553, 0.7588, 0.6145], ["O", 0.2964, 0.5263, 0.8057], ["O", 0.5833, 0.1746, 0.8594], ["O", 0.5778, 0.7308, 0.6675], ["O", 0.668, 0.7692, 0.7886], ["O", 0.8964, 0.4845, 0.4917], ["O", 0.4756, 0.134, 0.642], ["O", 0.1199, 0.1524, 0.9645], ["O", 0.1057, 0.6892, 0.9609], ["O", 0.7814, 0.3806, 0.792], ["O", 0.9731, 0.1324, 0.5935], ["Sc", 0.1065, 0.2572, 0.6031], ["O", 0.3817, 0.4642, 0.5514], ["Sc", 0.1014, 0.0024, 0.5662], ["O", 0.7737, 0.2702, 0.5117], ["O", 0.9897, 0.7674, 0.8117], ["O", 0.686, 0.5595, 0.5699], ["O", 0.2832, 0.9201, 0.6905], ["O", 0.3823, 0.7124, 0.6916], ["O", 0.7181, 0.138, 0.6323], ["Sc", 0.8706, 0.1207, 0.7544], ["O", 0.5953, 0.4706, 0.5022], ["O", 0.1981, 0.3909, 0.6298], ["O", 0.8878, 0.8878, 0.6576], ["Sc", 0.8501, 0.2469, 0.6631], ["N", 0.9391, 0.1015, 0.6924], ["O", 0.4744, 0.6473, 0.8245], ["O", 0.5857, 0.2577, 0.7005], ["O", 0.8788, 0.4515, 0.573], ["O", 0.6663, 0.6887, 0.8882], ["O", 0.4584, 0.006, 0.7351], ["O", 0.7343, 0.5102, 0.9431], ["O", 0.8854, 0.9033, 0.4655], ["O", 0.3858, 0.6235, 0.9215], ["O", 0.7895, 0.6983, 0.6208], ["Sc", 0.1011, 0.0165, 0.9145], ["O", 0.9053, 0.6632, 0.907], ["Sc", 0.0844, 0.8924, 0.779], ["O", 0.4335, 0.9063, 0.6305], ["N", 0.2326, 0.8226, 0.8066], ["Sc", 0.4941, 0.568, 0.693], ["Sc", 0.5985, 0.2683, 0.6379], ["Sc", 0.5393, 0.4646, 0.5692], ["Sc", 0.7407, 0.6172, 0.7636], ["Sc", 0.7452, 0.3423, 0.9416], ["N", 0.015, 0.0515, 0.5111], ["O", 0.9011, 0.9682, 0.7835], ["Sc", 0.0835, 0.2008, 0.709], ["O", 0.41, 0.8264, 0.9665], ["O", 0.9905, 0.8874, 0.8952], ["O", 0.0186, 0.677, 0.566], ["O", 0.2455, 0.1497, 0.6911], ["O", 0.8135, 0.6229, 0.8241], ["Sc", 0.0797, 0.4588, 0.6667], ["O", 0.7528, 0.7893, 0.5192], ["O", 0.4863, 0.0839, 0.9266], ["Sc", 0.1019, 0.7955, 0.86], ["O", 0.7791, 0.9022, 0.8547], ["N", 0.4736, 0.5275, 0.6288], ["Sc", 0.8222, 0.824, 0.8023], ["Sc", 0.1383, 0.1666, 0.8096], ["O", 0.9152, 0.5579, 0.7548], ["O", 0.5937, 0.6601, 0.982], ["O", 0.3086, 0.0935, 0.8009], ["O", 0.7096, 0.8983, 0.6056], ["O", 0.4196, 0.9187, 0.4873], ["Sc", 0.0562, 0.5638, 0.9133], ["O", 0.6994, 0.1525, 0.7647], ["O", 0.1141, 0.5256, 0.4859], ["Sc", 0.3628, 0.4538, 0.9135], ["O", 0.8874, 0.8346, 0.973], ["Sc", 0.2168, 0.746, 0.6797], ["O", 0.5097, 0.7633, 0.5686], ["Sc", 0.274, 0.5296, 0.5093], ["Sc", 0.7306, 0.8088, 0.6692], ["Sc", 0.3762, 0.9587, 0.9237], ["O", 0.1861, 0.4433, 0.9288], ["Sc", 0.8608, 0.9297, 0.5265], ["O", 0.9537, 0.9057, 0.5777], ["Sc", 0.9295, 0.192, 0.5369], ["O", 0.2764, 0.6762, 0.6187], ["O", 0.9536, 0.579, 0.6557], ["Sc", 0.3206, 0.0617, 0.6436], ["N", 0.6098, 0.5232, 0.741], ["O", 0.7643, 0.3393, 0.8822], ["Sc", 0.7116, 0.2571, 0.8271], ["N", 0.3525, 0.3137, 0.8721], ["N", 0.4781, 0.9103, 0.8654], ["O", 0.7364, 0.3774, 0.6442], ["O", 0.8362, 0.3073, 0.7197], ["O", 0.2379, 0.8937, 0.56]]}, "structure_after_r2scan": {"lattice_angstrom": [[11.771, 0.0, 0.0], [0.0, 11.771, 0.0], [0.0, 0.0, 32.448]], "sites_fractional": [["Al", 0.9982, 0.9959, 0.4587], ["In", 0.2751, 0.2856, 0.4391], ["Al", 0.9997, 0.5039, 0.4547], ["In", 0.3063, 0.788, 0.4599], ["Al", 0.5108, 0.0062, 0.4595], ["In", 0.7288, 0.219, 0.4515], ["Al", 0.5069, 0.4574, 0.4614], ["In", 0.7696, 0.7699, 0.4545], ["As", 0.1037, 0.3779, 0.4051], ["As", 0.3938, 0.1235, 0.409], ["As", 0.1312, 0.8746, 0.4157], ["As", 0.4084, 0.6284, 0.4145], ["As", 0.6182, 0.3658, 0.407], ["As", 0.8944, 0.127, 0.4096], ["As", 0.615, 0.8768, 0.4107], ["As", 0.892, 0.6331, 0.4091], ["Al", 0.9976, 0.2483, 0.3611], ["In", 0.2497, 0.9999, 0.3643], ["Al", 0.0094, 0.7571, 0.3647], ["In", 0.2587, 0.5136, 0.3659], ["Al", 0.5019, 0.2494, 0.3613], ["In", 0.7535, 0.0014, 0.3646], ["Al", 0.5039, 0.7516, 0.364], ["In", 0.7539, 0.5038, 0.3642], ["As", 0.1142, 0.125, 0.3174], ["As", 0.3858, 0.375, 0.3174], ["As", 0.1142, 0.625, 0.3174], ["As", 0.3858, 0.875, 0.3174], ["As", 0.6142, 0.125, 0.3174], ["As", 0.8858, 0.375, 0.3174], ["As", 0.6142, 0.625, 0.3174], ["As", 0.8858, 0.875, 0.3174], ["Al", 0.0, 0.0, 0.2721], ["In", 0.25, 0.25, 0.2721], ["Al", 0.0, 0.5, 0.2721], ["In", 0.25, 0.75, 0.2721], ["Al", 0.5, 0.0, 0.2721], ["In", 0.75, 0.25, 0.2721], ["Al", 0.5, 0.5, 0.2721], ["In", 0.75, 0.75, 0.2721], ["As", 0.1142, 0.375, 0.2267], ["As", 0.3858, 0.125, 0.2267], ["As", 0.1142, 0.875, 0.2267], ["As", 0.3858, 0.625, 0.2267], ["As", 0.6142, 0.375, 0.2267], ["As", 0.8858, 0.125, 0.2267], ["As", 0.6142, 0.875, 0.2267], ["As", 0.8858, 0.625, 0.2267], ["Al", 0.0, 0.25, 0.1814], ["In", 0.25, 0.0, 0.1814], ["Al", 0.0, 0.75, 0.1814], ["In", 0.25, 0.5, 0.1814], ["Al", 0.5, 0.25, 0.1814], ["In", 0.75, 0.0, 0.1814], ["Al", 0.5, 0.75, 0.1814], ["In", 0.75, 0.5, 0.1814], ["As", 0.1142, 0.125, 0.136], ["As", 0.3858, 0.375, 0.136], ["As", 0.1142, 0.625, 0.136], ["As", 0.3858, 0.875, 0.136], ["As", 0.6142, 0.125, 0.136], ["As", 0.8858, 0.375, 0.136], ["As", 0.6142, 0.625, 0.136], ["As", 0.8858, 0.875, 0.136], ["Al", 0.9929, 0.003, 0.0899], ["In", 0.2506, 0.2486, 0.0893], ["Al", 0.0006, 0.4963, 0.0893], ["In", 0.2489, 0.7483, 0.0893], ["Al", 0.4989, 0.0022, 0.0901], ["In", 0.751, 0.2489, 0.0873], ["Al", 0.4922, 0.5059, 0.0903], ["In", 0.7514, 0.7515, 0.0905], ["As", 0.0945, 0.3541, 0.0424], ["As", 0.3942, 0.1299, 0.0419], ["As", 0.1042, 0.8756, 0.0474], ["As", 0.3652, 0.6097, 0.0412], ["As", 0.6124, 0.3875, 0.0461], ["As", 0.881, 0.1154, 0.0373], ["As", 0.6114, 0.8756, 0.0458], ["As", 0.8983, 0.6319, 0.0443], ["Al", 0.0041, 0.2233, 0.9861], ["In", 0.2191, 0.0285, 0.0077], ["Al", 0.0052, 0.7569, 0.9931], ["In", 0.2543, 0.4309, 0.9965], ["Al", 0.4961, 0.2767, 0.9957], ["In", 0.7654, 0.9589, 0.9943], ["Al", 0.4929, 0.7473, 0.0039], ["In", 0.7234, 0.551, 0.0068], ["O", 0.5337, 0.3337, 0.7945], ["O", 0.1263, 0.0305, 0.7503], ["O", 0.3664, 0.4109, 0.4688], ["Sc", 0.6392, 0.1493, 0.5422], ["O", 0.6049, 0.107, 0.4807], ["O", 0.2139, 0.9246, 0.9561], ["O", 0.1856, 0.5359, 0.5621], ["Sc", 0.1864, 0.7165, 0.568], ["O", 0.8609, 0.1638, 0.8347], ["Sc", 0.5088, 0.2498, 0.9076], ["O", 0.592, 0.2917, 0.5755], ["O", 0.0143, 0.2143, 0.7724], ["O", 0.1001, 0.3687, 0.7223], ["Sc", 0.3057, 0.4952, 0.6061], ["Sc", 0.2686, 0.7401, 0.9441], ["Sc", 0.4637, 0.8618, 0.6946], ["O", 0.7161, 0.9435, 0.9336], ["O", 0.9615, 0.1023, 0.9044], ["Sc", 0.0247, 0.9347, 0.6874], ["O", 0.8095, 0.7216, 0.7192], ["O", 0.9553, 0.4641, 0.8741], ["Sc", 0.1895, 0.4068, 0.8409], ["Sc", 0.4014, 0.2393, 0.8173], ["Sc", 0.9882, 0.5834, 0.8221], ["Sc", 0.45, 0.7032, 0.6251], ["Sc", 0.683, 0.7337, 0.5723], ["O", 0.0793, 0.4568, 0.7972], ["Sc", 0.9416, 0.2638, 0.8833], ["Sc", 0.3111, 0.9453, 0.8405], ["O", 0.6277, 0.9445, 0.6848], ["O", 0.2858, 0.697, 0.5142], ["Sc", 0.3087, 0.6711, 0.8388], ["O", 0.9173, 0.2969, 0.9515], ["O", 0.5352, 0.4345, 0.9089], ["Sc", 0.8413, 0.0099, 0.6136], ["O", 0.6105, 0.2517, 0.9615], ["O", 0.3799, 0.4878, 0.7328], ["Sc", 0.9415, 0.3776, 0.7646], ["Sc", 0.6006, 0.0852, 0.7218], ["Sc", 0.5782, 0.9973, 0.6228], ["O", 0.2521, 0.3006, 0.7933], ["O", 0.1476, 0.5875, 0.7054], ["Sc", 0.9694, 0.655, 0.7127], ["Sc", 0.8032, 0.5137, 0.6214], ["O", 0.2647, 0.0661, 0.8952], ["Sc", 0.5655, 0.5948, 0.925], ["Sc", 0.2935, 0.0349, 0.7377], ["O", 0.5285, 0.0246, 0.5614], ["Sc", 0.7649, 0.4395, 0.5266], ["Sc", 0.4165, 0.8954, 0.5522], ["O", 0.0612, 0.8034, 0.725], ["Sc", 0.8013, 0.5494, 0.8829], ["N", 0.1132, 0.2572, 0.8646], ["Sc", 0.6708, 0.3445, 0.7449], ["O", 0.0528, 0.3089, 0.5505], ["Sc", 0.0251, 0.4936, 0.5441], ["O", 0.0985, 0.8162, 0.6424], ["O", 0.0989, 0.9944, 0.8399], ["N", 0.1404, 0.6154, 0.8651], ["Sc", 0.2194, 0.4672, 0.7524], ["O", 0.2612, 0.8222, 0.8904], ["O", 0.7888, 0.0627, 0.5505], ["Sc", 0.2297, 0.234, 0.9112], ["Sc", 0.5823, 0.7658, 0.8421], ["N", 0.3764, 0.3285, 0.9649], ["Sc", 0.6057, 0.0101, 0.8894], ["O", 0.2042, 0.1031, 0.603], ["Sc", 0.9201, 0.0104, 0.8533], ["O", 0.0087, 0.2925, 0.6548], ["Sc", 0.8321, 0.8151, 0.9135], ["Sc", 0.4742, 0.4982, 0.7854], ["Sc", 0.9555, 0.7545, 0.6147], ["O", 0.3013, 0.5189, 0.8085], ["O", 0.5801, 0.1683, 0.8594], ["O", 0.578, 0.7236, 0.6682], ["O", 0.6728, 0.7642, 0.7894], ["O", 0.8976, 0.4794, 0.4923], ["O", 0.476, 0.1287, 0.6422], ["O", 0.1234, 0.1484, 0.9658], ["O", 0.1064, 0.6849, 0.9621], ["O", 0.7842, 0.3734, 0.7946], ["O", 0.9747, 0.1244, 0.5944], ["Sc", 0.1066, 0.2488, 0.6049], ["O", 0.384, 0.4622, 0.5519], ["Sc", 0.1024, 0.9967, 0.567], ["O", 0.7755, 0.265, 0.5125], ["O", 0.9945, 0.7603, 0.8139], ["O", 0.6868, 0.5529, 0.5712], ["O", 0.2852, 0.9138, 0.6923], ["O", 0.3827, 0.7065, 0.692], ["O", 0.7193, 0.1292, 0.633], ["Sc", 0.8749, 0.1148, 0.7597], ["O", 0.5976, 0.4642, 0.5029], ["O", 0.1957, 0.3865, 0.6299], ["O", 0.8869, 0.885, 0.6571], ["Sc", 0.8519, 0.2378, 0.6667], ["N", 0.9394, 0.0942, 0.6974], ["O", 0.4788, 0.6426, 0.8263], ["O", 0.5942, 0.2458, 0.702], ["O", 0.8806, 0.4472, 0.5739], ["O", 0.669, 0.684, 0.8893], ["O", 0.4619, 0.9994, 0.7359], ["O", 0.7368, 0.5055, 0.9437], ["O", 0.8855, 0.9011, 0.465], ["O", 0.3847, 0.6199, 0.9197], ["O", 0.7912, 0.6927, 0.6214], ["Sc", 0.1045, 0.0109, 0.9144], ["O", 0.908, 0.6588, 0.909], ["Sc", 0.0884, 0.8845, 0.781], ["O", 0.4334, 0.901, 0.6311], ["N", 0.2358, 0.8137, 0.8086], ["Sc", 0.4951, 0.5628, 0.6943], ["Sc", 0.6016, 0.2599, 0.6394], ["Sc", 0.5406, 0.4577, 0.5707], ["Sc", 0.7434, 0.6127, 0.7639], ["Sc", 0.7488, 0.337, 0.9435], ["N", 0.0162, 0.0466, 0.5115], ["O", 0.9073, 0.9602, 0.787], ["Sc", 0.0856, 0.1946, 0.7119], ["O", 0.4104, 0.8198, 0.968], ["O", 0.9904, 0.8815, 0.8971], ["O", 0.0202, 0.6709, 0.5668], ["O", 0.2464, 0.1427, 0.6925], ["O", 0.8169, 0.6214, 0.8254], ["Sc", 0.0802, 0.4497, 0.6687], ["O", 0.755, 0.783, 0.5195], ["O", 0.4905, 0.0788, 0.9281], ["Sc", 0.1031, 0.788, 0.8626], ["O", 0.7802, 0.895, 0.8567], ["N", 0.4737, 0.5212, 0.6298], ["Sc", 0.8269, 0.8141, 0.8052], ["Sc", 0.1439, 0.1596, 0.8114], ["O", 0.9172, 0.5525, 0.7568], ["O", 0.5931, 0.655, 0.9828], ["O", 0.3145, 0.0867, 0.8028], ["O", 0.7087, 0.8914, 0.6052], ["O", 0.4193, 0.9157, 0.4875], ["Sc", 0.057, 0.5552, 0.915], ["O", 0.7025, 0.1455, 0.7678], ["O", 0.1153, 0.521, 0.4864], ["Sc", 0.3649, 0.4478, 0.9151], ["O", 0.8873, 0.8315, 0.9748], ["Sc", 0.2173, 0.7405, 0.6809], ["O", 0.5101, 0.7576, 0.5694], ["Sc", 0.2758, 0.5265, 0.5098], ["Sc", 0.7316, 0.8014, 0.6696], ["Sc", 0.3799, 0.9539, 0.9251], ["O", 0.1874, 0.437, 0.9312], ["Sc", 0.8613, 0.9237, 0.5266], ["O", 0.9542, 0.8988, 0.5774], ["Sc", 0.9308, 0.1868, 0.5379], ["O", 0.2773, 0.6713, 0.6194], ["O", 0.9525, 0.5677, 0.6574], ["Sc", 0.3212, 0.0552, 0.645], ["N", 0.6128, 0.5165, 0.7419], ["O", 0.7639, 0.3259, 0.8844], ["Sc", 0.7129, 0.249, 0.8285], ["N", 0.355, 0.3083, 0.8741], ["N", 0.4799, 0.9041, 0.8676], ["O", 0.7401, 0.3688, 0.6455], ["O", 0.8388, 0.3031, 0.7223], ["O", 0.2384, 0.888, 0.5606]]}, "definitions": "The barrier for holes is the channel's valence edge less the insulator's, and that for electrons is the insulator's conduction edge less the channel's. By our own rule, the glass's valence edge passes over one filled level for every 20 anions, which in oxides usually puts it 0.2 to 0.7 eV under the highest, and with nitrogen can put it further. Its conduction edge passes over up to as many empty levels that are spread over fewer than ten atoms.", "run_times": ["r²SCAN and HSE06 on the channel's crystal in our DFT code (8 atoms): 322 s on 16 vCPUs (Intel Xeon).", "melt, quench and vibrations of the glass with PET-MAD, 6 runs (107 atoms): 2,250 to 2,379 s each on 4 vCPUs (AMD EPYC).", "r²SCAN relaxation of the glass in our DFT code, 6 runs (107 atoms): 133 to 619 s each on 16 vCPUs (AMD EPYC, Intel Xeon).", "levels of the glass in our DFT code, once with HSE06 and twice with dielectric-dependent PBE0, 6 runs (107 atoms): 190 to 621 s each on 16 vCPUs (AMD EPYC, Intel Xeon).", "melt and quench of the insulator on the channel with PET-MAD, 10 runs (250 atoms): 735 to 2,441 s each on 16 vCPUs (AMD EPYC, Intel Xeon).", "r²SCAN relaxation of the stack in our DFT code, 10 runs (250 atoms): 259 to 1,109 s each on 16 vCPUs (AMD EPYC, Intel Xeon)."]}